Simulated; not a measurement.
{"fragment": "BH2", "formula": "BH2", "covered_by": "F*, 8 in the cell, or 7.8 a nm²", "face": "Ir(111)", "about": "Part of a network of reactions for the thermal atomic layer deposition of Ir on itself. The slab was cut from the crystal at rev-vdW-DF2's lattice (a = 3.859 Å), and is 11.1 Å thick, with its lowest 67% of atoms held. In rev-vdW-DF2's tests of this slab with Cl, CO and an adatom, a finer k-mesh than the energies' moved an energy of adsorption by up to 0.02 eV (1.0%), a wider cell (where the site was the same) by 0.05 eV (2.3%), and more held layers by 0.06 eV (2.9%), where the percentages are of those energies' mean size.", "method": "Plane-wave PAW DFT in our DFT code. rev-vdW-DF2 made the structures and vibrations, from starts that learned potentials proposed, and r²SCAN+rVV10, optB88-vdW and RPBE are single points on those structures. optB88-vdW is close kin to rev-vdW-DF2, so their agreement shows little. RPBE has no dispersion, so it binds large fragments too weakly, to the slab and to each other. A star marks what is adsorbed. Energies are electronic, with no zero-point energy unless they say so. PET-MAD ran with D3 dispersion. The slab is Ir96, with its lowest 64 atoms held, in a cell of 1.03 nm² by 27.5 Å, with a dipole correction. Its k-mesh is 2×2 shifted for structures and 3×3 shifted for energies, which are extrapolated from a Gaussian smearing of 0.2 eV. Each energy had a search for lower electronic states. rev-vdW-DF2's also tested for a magnet, and the other methods have spin only where it found one. In a bond or a structure the slab's atoms are marked (s) and the layer's (l), and z is from the slab's highest atom under the layer alone. Atoms count as bonded within 1.22 times the sum of their covalent radii plus 0.1 Å, and hollows of different stacking aren't told apart. Wavenumbers are with the slab held still, so by the reduced mass the stretch of a bond to one of its atoms is too low, by up to about half where that atom is much the lighter. The layer is held still too, so the stretch of a heavy atom's bond to one of its light atoms can be several times too low. The layer's copies are spectators, and whatever the equation names is added to them. Every structure has that same count, which stay whole on the slab but are arranged anew, and its energy is taken against the layer alone, as its own search arranged it, which needn't be the lowest way. What is added can squeeze the spectators into the rest of a small cell, which can cost more than on a wide face at this coverage. Only a metal atom that is added, bare or in a complex, may bond to spectators, and not if one of its ligands is their like. Any other bond to one counts as another species, and so as another step. Whether such a layer would form, or last at a process's temperature, isn't tested here.", "the_layer_alone_in_rev-vdW-DF2": {"copies_by_their_bonds": {"F to 1 Ir": 8}}, "known_errors": ["Against 9 binding energies of H, O and small molecules on Ru, Rh and Ir, derived from measurements, the mean absolute error was 0.33 eV (29% of the mean size) in rev-vdW-DF2, 0.49 (43%) in r²SCAN+rVV10, 0.33 (29%) in optB88-vdW and 0.29 (25%) in RPBE. In rev-vdW-DF2, all of them were too strong. RPBE's error is mostly that of NH₃ and two alkanes, which it binds too weakly or not at all. In rev-vdW-DF2, 7 differences between them of over 0.2 eV (0.61 on average) were 25% off, and 100% had the right sign. So rev-vdW-DF2 missed our pass mark (0.2 eV and 25%, with differences under 50% off and 85% right in sign). Trends between faces are barely tested. No measured case had a halogen, a precursor or a large ligand, or was on Mo or a compound.", "That check is of clean faces. Among spectators only two values were checked, water's binding among O on Ru and CO's barrier to burning among O on Rh (with 0.44 of a layer, against the measured 0.5), and the mean absolute error was 0.18 eV (20% of the mean size) in rev-vdW-DF2, 0.33 (37%) in r²SCAN+rVV10, 0.18 (21%) in optB88-vdW and 0.27 (30%) in RPBE. These are too few for a pass.", "A lower arrangement may exist. A fragment that is no step's reactant has seldom had such a start.", "Of 161 random states and tops on covered faces, a search twice as long from another seed found one lower by over 0.1 eV for 29 (18%), by 1.12 eV at most, and only a higher one for 25. It found one for 1 of the 2 that had none.", "In 14 random cases with no spin in the narrower cells, VASP's r²SCAN+rVV10 gave the saddles' heights over their two ends within 0.008 eV of this program's on average (1.0% of their mean size), and 0.04 eV at worst."], "search": "The learned potential PET-MAD relaxed 72 starts, and then 48 changes to the lowest. Some were set aside, as it broke up (21 starts); it bonded to a spectator (17 starts); a spectator rose out of contact with the slab (4 starts). Another learned potential relaxed the lowest again. DFT relaxed 4 of the proposed structures.", "reaction": "BH3(g) → BH2* + 0.5 H2(g)", "its_energy_eV": {"covered": {"rev-vdW-DF2": -2.27, "r²SCAN+rVV10": -2.59, "optB88-vdW": -2.05, "RPBE": -1.69, "range": "0.90 eV, 42% of their mean size (0.54 eV without RPBE)", "signs": "agree"}, "clean": {"rev-vdW-DF2": -2.28, "r²SCAN+rVV10": -2.62, "optB88-vdW": -2.03, "RPBE": -1.75}}, "rise_from_the_clean_face_eV": {"rev-vdW-DF2": 0.01, "r²SCAN+rVV10": 0.03, "optB88-vdW": -0.02, "RPBE": 0.06, "range": "0.08 eV, of values near zero (0.05 eV without RPBE)", "signs": "too near zero to tell"}, "in_rev-vdW-DF2": {"bonded": "B to 3 Ir; H to 1 Ir (×2)", "bonded_on_the_clean_face": "B to 3 Ir; H to 1 Ir (×2)", "bonds_to_the_slab_Å": {"B1–Ir(s)": [2.06, 2.08, 2.09], "H2–Ir(s)": [1.8], "H3–Ir(s)": [1.83]}, "own_bonds_Å": {"B1–H2": 1.36, "B1–H3": 1.34}, "bader_charge_e": 0.3, "bader_charges_e": {"B1": 0.81, "H2": -0.25, "H3": -0.27}, "work_function_eV": {"the_layer_alone": 7.64, "with_it": 7.44}, "wavenumbers_cm-1": "415 431 545 573 657 666 1032 1758 1812", "to_the_nearest_spectators_Å": ["H3–F(l) 2.95", "H2–F(l) 2.96", "H2–F(l) 3.00"], "structure_Å": "B1 0.00 0.00 1.30; H2 1.09 -0.65 1.77; H3 -0.07 1.25 1.78; Ir(s) -1.37 -0.84 0.01; Ir(s) 1.39 -0.82 0.00; Ir(s) 0.00 1.63 -0.01; F(l) -1.33 3.92 1.90; F(l) 2.61 -3.19 1.93; F(l) 4.08 -0.78 1.91"}, "run_times": ["a search for a fragment's layers with the learned potential PET-MAD (118 atoms): 2,085 s on 16 vCPUs (AMD EPYC).", "anneals by molecular dynamics, and relaxations with a learned potential, and not DFT (104 atoms): 139 s on one shared H100.", "relaxations with a learned potential, and not DFT, 2 runs (104 to 107 atoms): 1 s each on one shared H100.", "rev-vdW-DF2 relaxation of a slab in our DFT code, 8 runs (104 to 107 atoms): 63 to 311 s each on 16 vCPUs (AMD EPYC, Intel Xeon).", "rev-vdW-DF2 single point on a slab in our DFT code, with a search for lower electronic states, 3 runs (104 to 107 atoms): 214 to 482 s each on 16 vCPUs (AMD EPYC, Intel Xeon).", "a search for a fragment's poses with the learned potential PET-MAD (99 atoms): 108 s on 16 vCPUs (AMD EPYC).", "a search for a fragment's poses among spectators with the learned potential PET-MAD (107 atoms): 445 s on 16 vCPUs (AMD EPYC).", "r²SCAN+rVV10 single point on a slab in our DFT code, with a search for lower electronic states, 2 runs (104 to 107 atoms): 203 to 309 s each on 16 vCPUs (AMD EPYC).", "optB88-vdW single point on a slab in our DFT code, with a search for lower electronic states, 2 runs (104 to 107 atoms): 80 to 90 s each on 16 vCPUs (AMD EPYC).", "RPBE single point on a slab in our DFT code, with a search for lower electronic states, 2 runs (104 to 107 atoms): 52 to 216 s each on 16 vCPUs (AMD EPYC, Intel Xeon).", "rev-vdW-DF2 force constants of an adsorbate by finite differences in our DFT code (107 atoms): 695 s on 16 vCPUs (Intel Xeon)."]}